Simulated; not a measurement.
{"material": "PtGa", "family": "compounds of solder joints and wire bonds", "design": {"compound": "PtGa", "pad": "Pt", "solder": "Ga"}, "formula": "PtGa", "started_from": "a structure of the plain compound from a list of calculated crystals, which a learned potential may have relaxed", "space_group_of_that_start": "P2_13", "method": "r²SCAN, at 0 K, with the cell and atoms relaxed and without spin–orbit coupling", "check_against_measurements": {"summary": "For plain compounds the change of volume passed its check against diffraction, where differences between two missed by 1.6 percentage points (root mean square, 106 crystals), or 2.1 for those of Fe and Co (19). Differences in the heat missed calorimetry's by 11 kJ for each mole of atoms on 44 crystals, and by 9 on 8 of Fe and Co. Young's modulus was compared with measurements on 15, one of them calculated in another structure, while Fe₃Al, tried later, gave no value. The energy above rivals is unchecked.", "properties": {"change of volume": {"bar": "met", "least_change_taken_as_resolved": "2.2 percentage points"}, "heat of reaction": {"bar": "missed, with an error in a change of 11 kJ for each mole of atoms, against a bar of 8 and 27 for predicting no change", "least_change_taken_as_resolved": "11.1 kJ/mol of atoms"}, "Young's modulus": {"bar": "missed, with an error in a ratio of a factor of 1.33, against a bar of 1.22 and 1.58 for predicting no change", "least_change_taken_as_resolved": "34%"}}}, "warnings": "The compound is in the lowest of the ordered structures that were tried, which isn't always the one that is known, and it may form only when hot or under pressure. Most measured compounds of Cu, Ni, Fe and Co give out more heat than is calculated, so a positive heat needn't mean that one doesn't form. The rivals are the elements and a list of binary compounds, calculated in the same way, with no solid solutions or ternary compounds. Phonons aren't tested.", "volume_change_on_forming_from_the_solid_elements_percent": -13.68, "heat_of_formation_kJ_per_mole_of_atoms": -65.2, "energy_above_its_rivals_kJ_per_mole_of_atoms": -5.52, "rivals_lowest_mixture_by_shares_of_the_atoms": {"Pt2Ga3": 0.556, "Pt5Ga3": 0.444}, "largest_move_of_an_atom_on_relaxing_angstrom": 0.01, "largest_strain_of_the_cells_shape_percent": 0.0, "passes_the_test_of_stability": true, "test_of_stability": "On relaxing, no atom moves by over 0.6 Å and the cell's shape strains by at most 12%. The crystal also lies at most 5 kJ for each mole of atoms above its rivals, or, if the compound without additives already lies above its own rivals, at most 5 kJ more than that.", "volume_cubic_angstrom_per_atom": 14.882, "density_g_per_cm3": 14.774, "structure_before_relaxing": {"cell_angstrom": [[4.9686, 0.0, 0.0], [0.0, 4.9686, 0.0], [0.0, 0.0, 4.9686]], "symbols": ["Ga", "Ga", "Ga", "Ga", "Pt", "Pt", "Pt", "Pt"], "fractional_positions": [[0.09363, 0.09363, 0.09363], [0.40637, 0.90637, 0.59363], [0.90637, 0.59363, 0.40637], [0.59363, 0.40637, 0.90637], [0.39954, 0.39954, 0.39954], [0.10046, 0.60046, 0.89954], [0.60046, 0.89954, 0.10046], [0.89954, 0.10046, 0.60046]]}, "structure_after_relaxing": {"cell_angstrom": [[4.9195, 0.0, 0.0], [0.0, 4.9195, 0.0], [0.0, 0.0, 4.9195]], "symbols": ["Ga", "Ga", "Ga", "Ga", "Pt", "Pt", "Pt", "Pt"], "fractional_positions": [[0.09291, 0.09291, 0.09291], [0.40709, 0.90709, 0.59291], [0.90709, 0.59291, 0.40709], [0.59291, 0.40709, 0.90709], [0.39877, 0.39877, 0.39877], [0.10123, 0.60123, 0.89877], [0.60123, 0.89877, 0.10123], [0.89877, 0.10123, 0.60123]]}, "hill_moduli_GPa": {"young": 168.1, "bulk": 191.4, "shear": 62.1}, "elastic_constants_in_the_relaxed_structures_axes_GPa": [[273.3, 150.5, 150.5, 0.0, 0.0, 0.0], [150.5, 273.3, 150.5, 0.0, 0.0, 0.0], [150.5, 150.5, 273.3, 0.0, 0.0, 0.0], [0.0, 0.0, 0.0, 62.6, 0.0, 0.0], [0.0, 0.0, 0.0, 0.0, 62.6, 0.0], [0.0, 0.0, 0.0, 0.0, 0.0, 62.6]], "elasticity": "Voigt order xx, yy, zz, yz, xz, xy, with engineering shears, from stresses under strains of about 1% with the atoms relaxed. The moduli are Hill's means for random grains.", "run_times": ["r²SCAN relaxation of the cell, 2 runs (8 atoms): 15 to 28 s each on 16 vCPUs (AMD EPYC).", "r²SCAN relaxation in a strained cell, 3 runs (8 atoms): 119 to 342 s each on 16 vCPUs (AMD EPYC, Intel Xeon).", "r²SCAN bands in the DFT code (8 atoms): 19 s on 16 vCPUs (AMD EPYC)."]}